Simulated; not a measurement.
{"material": "monolayer PtS₂ on Co(0001)", "family": "contacts to monolayer semiconductors", "design": {"channel": "PtS2", "contact": "Co", "face": null}, "system": "monolayer PtS₂ on Co(0001)", "channel": "PtS₂", "contact": "Co", "contact_structure": "hcp", "contact_face": "(0001)", "method": "One unstrained sheet on a slab of the contact, relaxed in r²SCAN+rVV10 by our DFT code, with 0.1 eV of Gaussian smearing, from a structure that the learned potential PET-MAD had chosen and relaxed. The free sheet's HSE06 band edges, with spin–orbit shifts from r²SCAN in VASP, are placed by the electrostatic potential at the sheet's innermost atoms. The values are the cells' weighted mean.", "check_against_measurements": {"summary": "Against published spectra of 18 monolayers on clean conductors (such as those of Bruix et al.), hole barriers were 0.20 eV off (root mean square, and 0.64 at worst), and the change from one channel to another 0.13 eV off, while three monolayer transistors' electron barriers (Xing et al. and Liu et al.) were 0.16 to 0.63 eV under the calculated ones. The change from one contact to another is much less sure: in those spectra it was 0.23 eV off, no better than predicting no change (0.20), and in devices, mostly of thicker flakes that were calculated as one sheet, it was 0.34 eV off against 0.42, a gain that rests on one laboratory's series, with only 5 of 14 large calculated changes measured at half their size or more. One more measured contact gave no result, as its relaxation didn't settle. A later comparison, with one spectrum each of MoSSe, WSSe, PtTe₂, phosphorene, arsenene and PbI₂ (such as that of Sakano et al.), was worse: their hole barriers were 0.38 eV off (0.73 for phosphorene), and a change of channel 0.41 eV, against 0.73 for predicting none. Beyond those, only the dichalcogenides of Mo and W, PtSe₂, InSe and GaSe were compared. The other properties, the metallic compounds and most of the other contacts weren't.", "properties": {"electron barrier": {"bar": "missed, with an error of 0.23 eV in a change of contact in spectra, against 0.20 for predicting no change, though it met the bar in devices and, over all the spectra, for a change of channel", "least_change_taken_as_resolved": "0.45 eV"}, "hole barrier": {"bar": "missed, with an error of 0.23 eV in a change of contact in spectra, against 0.20 for predicting no change, though it met the bar in devices and, over all the spectra, for a change of channel", "least_change_taken_as_resolved": "0.45 eV"}}, "failed": {"a barrier's change between two contacts, against spectra": "an error in a change of 0.23 eV, against a bar of 0.40 and 0.20 for predicting no change, though it beat that against devices"}}, "limits": "This is an ideal, clean and static contact to an undoped sheet, unlike a metal that is evaporated straight onto one. The free sheet's edges are moved rigidly, which leaves out the contact's screening of the gap and the mixing of their states. Barriers read from transistors can be far lower. Only pure Fe, Co and Ni have spin, and no charge density wave is looked for. The sheet can shift one thin slab's work function by up to about 0.3 eV.", "caution": "Some of these results are doubtful; see the notes after them.", "definitions": "The electron barrier is the sheet's conduction edge less the Fermi level, and the hole barrier the Fermi level less its valence edge. The spacing is between the two facing planes of atoms. The work of separation parts the two without letting either relax.", "free_sheet": {"structure": "1T", "lattice_A": [3.523, 3.523], "ionisation_energy_eV": 6.964, "electron_affinity_eV": 4.313}, "values": {"electron_barrier_eV": 1.201, "hole_barrier_eV": 1.449, "work_function_of_slab_underside_eV": 5.18, "vacuum_level_change_on_adding_sheet_eV": 0.137, "rigid_work_of_separation_J_per_m2": 1.637, "spacing_between_outer_planes_A": 2.074}, "cells": [{"contact_thickness": "5 planes", "contact_strains": [-0.0157, -0.0157], "area_A2": 96.75, "weight": 0.5, "values": {"electron_barrier_eV": 1.202, "hole_barrier_eV": 1.448, "work_function_of_slab_underside_eV": 5.169, "vacuum_level_change_on_adding_sheet_eV": 0.149, "rigid_work_of_separation_J_per_m2": 1.61, "spacing_between_outer_planes_A": 2.073}, "largest_force_eV_per_A": 0.027, "structure_from_learned_potential": {"cell_A": [[10.57, 0.0, 0.0], [-5.285, 9.154, 0.0], [0.0, 0.0, 26.343]], "symbols": ["Pt", "S", "S", "Pt", "S", "S", "Pt", "S", "S", "Pt", "S", "S", "Pt", "S", "S", "Pt", "S", "S", "Pt", "S", "S", "Pt", "S", "S", "Pt", "S", "S", "Co", "Co", "Co", "Co", "Co", "Co", "Co", "Co", "Co", "Co", "Co", "Co", "Co", "Co", "Co", "Co", "Co", "Co", "Co", "Co", "Co", "Co", "Co", "Co", "Co", "Co", "Co", "Co", "Co", "Co", "Co", "Co", "Co", "Co", "Co", "Co", "Co", "Co", "Co", "Co", "Co", "Co", "Co", "Co", "Co", "Co", "Co", "Co", "Co", "Co", "Co", "Co", "Co", "Co", "Co", "Co", "Co", "Co", "Co", "Co", "Co", "Co", "Co", "Co", "Co", "Co", "Co", "Co", "Co", "Co", "Co", "Co", "Co", "Co", "Co", "Co", "Co", "Co", "Co", "Co", "Co", "Co", "Co", "Co", "Co", "Co", "Co", "Co", "Co", "Co", "Co", "Co", "Co", "Co", "Co"], "positions_A": [[0.771, 3.757, 18.013], [0.774, 5.813, 19.252], [2.587, 4.759, 16.612], [-1.016, 6.802, 18.024], [-0.993, 8.851, 19.242], [0.727, 7.674, 16.544], [-2.799, 9.86, 18.016], [-2.776, 11.883, 19.27], [-1.06, 10.796, 16.611], [4.27, 3.716, 18.013], [4.24, 5.782, 19.241], [6.034, 4.738, 16.805], [2.532, 6.793, 17.909], [2.51, 8.83, 19.126], [4.4, 7.866, 16.544], [0.735, 9.827, 17.91], [0.762, 11.839, 19.251], [2.392, 10.953, 16.541], [7.801, 3.74, 18.022], [7.794, 5.777, 19.343], [9.574, 4.777, 16.806], [6.028, 6.789, 18.025], [5.991, 8.835, 19.255], [7.769, 7.824, 16.807], [4.265, 9.863, 17.91], [4.279, 11.852, 19.24], [5.994, 10.938, 16.61], [-3.038, 8.154, 14.766], [-2.78, 5.78, 14.673], [-0.808, 7.244, 14.767], [1.111, 8.678, 14.718], [-0.596, 4.817, 14.766], [1.375, 6.293, 14.824], [3.336, 7.703, 14.718], [-0.246, 2.41, 14.736], [1.684, 3.885, 14.788], [3.603, 5.272, 14.736], [5.536, 6.757, 14.767], [-0.016, -0.029, 14.825], [1.915, 1.442, 14.788], [3.915, 2.862, 14.786], [5.862, 4.371, 14.764], [4.157, 0.507, 14.735], [6.155, 1.927, 14.827], [8.071, 3.34, 14.769], [8.353, 0.961, 14.717], [-1.669, 8.351, 12.821], [-1.391, 5.942, 12.821], [0.556, 7.387, 12.821], [2.503, 8.833, 12.821], [0.834, 4.978, 12.821], [2.782, 6.424, 12.821], [4.729, 7.869, 12.821], [1.113, 2.57, 12.821], [3.06, 4.015, 12.821], [5.007, 5.46, 12.821], [-3.616, 6.906, 12.821], [1.391, 0.161, 12.821], [3.338, 1.606, 12.821], [5.285, 3.051, 12.821], [7.232, 4.497, 12.821], [5.563, 0.642, 12.821], [7.51, 2.088, 12.821], [-1.113, 3.533, 12.821], [9.735, 1.124, 12.821], [-3.06, 8.19, 10.866], [-2.782, 5.781, 10.866], [-0.834, 7.227, 10.866], [1.113, 8.672, 10.866], [-0.556, 4.818, 10.866], [1.391, 6.263, 10.866], [3.338, 7.708, 10.866], [-0.278, 2.409, 10.866], [1.669, 3.854, 10.866], [3.616, 5.3, 10.866], [5.563, 6.745, 10.866], [0.0, 0.0, 10.866], [1.947, 1.445, 10.866], [3.894, 2.891, 10.866], [5.841, 4.336, 10.866], [4.172, 0.482, 10.866], [6.119, 1.927, 10.866], [8.066, 3.372, 10.866], [8.345, 0.964, 10.866], [-1.669, 8.351, 8.905], [-1.391, 5.942, 8.905], [0.556, 7.387, 8.905], [2.503, 8.833, 8.905], [0.834, 4.978, 8.905], [2.782, 6.424, 8.905], [4.729, 7.869, 8.905], [1.113, 2.57, 8.905], [3.06, 4.015, 8.905], [5.007, 5.46, 8.905], [-3.616, 6.906, 8.905], [1.391, 0.161, 8.905], [3.338, 1.606, 8.905], [5.285, 3.051, 8.905], [7.232, 4.497, 8.905], [5.563, 0.642, 8.905], [7.51, 2.088, 8.905], [-1.113, 3.533, 8.905], [9.735, 1.124, 8.905], [-3.06, 8.19, 7.0], [-2.782, 5.781, 7.0], [-0.834, 7.227, 7.0], [1.113, 8.672, 7.0], [-0.556, 4.818, 7.0], [1.391, 6.263, 7.0], [3.338, 7.708, 7.0], [-0.278, 2.409, 7.0], [1.669, 3.854, 7.0], [3.616, 5.3, 7.0], [5.563, 6.745, 7.0], [0.0, 0.0, 7.0], [1.947, 1.445, 7.0], [3.894, 2.891, 7.0], [5.841, 4.336, 7.0], [4.172, 0.482, 7.0], [6.119, 1.927, 7.0], [8.066, 3.372, 7.0], [8.345, 0.964, 7.0]]}, "structure_after_dft": {"cell_A": [[10.57, 0.0, 0.0], [-5.285, 9.154, 0.0], [0.0, 0.0, 26.343]], "symbols": ["Pt", "S", "S", "Pt", "S", "S", "Pt", "S", "S", "Pt", "S", "S", "Pt", "S", "S", "Pt", "S", "S", "Pt", "S", "S", "Pt", "S", "S", "Pt", "S", "S", "Co", "Co", "Co", "Co", "Co", "Co", "Co", "Co", "Co", "Co", "Co", "Co", "Co", "Co", "Co", "Co", "Co", "Co", "Co", "Co", "Co", "Co", "Co", "Co", "Co", "Co", "Co", "Co", "Co", "Co", "Co", "Co", "Co", "Co", "Co", "Co", "Co", "Co", "Co", "Co", "Co", "Co", "Co", "Co", "Co", "Co", "Co", "Co", "Co", "Co", "Co", "Co", "Co", "Co", "Co", "Co", "Co", "Co", "Co", "Co", "Co", "Co", "Co", "Co", "Co", "Co", "Co", "Co", "Co", "Co", "Co", "Co", "Co", "Co", "Co", "Co", "Co", "Co", "Co", "Co", "Co", "Co", "Co", "Co", "Co", "Co", "Co", "Co", "Co", "Co", "Co", "Co", "Co", "Co", "Co"], "positions_A": [[0.769, 3.766, 18.222], [0.738, 5.812, 19.471], [2.577, 4.79, 16.849], [-1.025, 6.825, 18.208], [-1.014, 8.869, 19.466], [0.764, 7.833, 16.901], [-2.797, 9.862, 18.224], [-2.774, 11.887, 19.468], [-1.029, 10.803, 16.849], [4.276, 3.727, 18.223], [4.244, 5.768, 19.465], [6.032, 4.72, 16.973], [2.508, 6.805, 18.215], [2.512, 8.838, 19.483], [4.255, 7.825, 16.898], [0.752, 9.856, 18.216], [0.779, 11.886, 19.472], [2.511, 10.85, 16.899], [7.823, 3.749, 18.208], [7.797, 5.783, 19.47], [9.599, 4.79, 16.973], [6.021, 6.778, 18.209], [6.019, 8.81, 19.473], [7.756, 7.844, 16.973], [4.274, 9.848, 18.215], [4.303, 11.872, 19.464], [5.983, 10.917, 16.848], [-3.043, 8.168, 14.847], [-2.782, 5.782, 14.758], [-0.828, 7.24, 14.825], [1.12, 8.636, 14.834], [-0.583, 4.816, 14.846], [1.394, 6.251, 14.833], [3.365, 7.733, 14.833], [-0.26, 2.4, 14.842], [1.68, 3.873, 14.852], [3.599, 5.289, 14.841], [5.549, 6.744, 14.827], [0.01, 0.008, 14.836], [1.926, 1.445, 14.851], [3.905, 2.872, 14.852], [5.853, 4.362, 14.846], [4.172, 0.502, 14.842], [6.108, 1.932, 14.831], [8.075, 3.361, 14.825], [8.311, 0.976, 14.835], [-1.669, 8.351, 12.857], [-1.391, 5.942, 12.857], [0.556, 7.387, 12.857], [2.503, 8.833, 12.857], [0.834, 4.978, 12.857], [2.782, 6.424, 12.857], [4.729, 7.869, 12.857], [1.113, 2.57, 12.857], [3.06, 4.015, 12.857], [5.007, 5.46, 12.857], [-3.616, 6.906, 12.857], [1.391, 0.161, 12.857], [3.338, 1.606, 12.857], [5.285, 3.051, 12.857], [7.232, 4.497, 12.857], [5.563, 0.642, 12.857], [7.51, 2.088, 12.857], [-1.113, 3.533, 12.857], [9.735, 1.124, 12.857], [-3.06, 8.19, 10.814], [-2.782, 5.781, 10.814], [-0.834, 7.227, 10.814], [1.113, 8.672, 10.814], [-0.556, 4.818, 10.814], [1.391, 6.263, 10.814], [3.338, 7.708, 10.814], [-0.278, 2.409, 10.814], [1.669, 3.854, 10.814], [3.616, 5.3, 10.814], [5.563, 6.745, 10.814], [0.0, 0.0, 10.814], [1.947, 1.445, 10.814], [3.894, 2.891, 10.814], [5.841, 4.336, 10.814], [4.172, 0.482, 10.814], [6.119, 1.927, 10.814], [8.066, 3.372, 10.814], [8.345, 0.964, 10.814], [-1.669, 8.351, 8.765], [-1.391, 5.942, 8.765], [0.556, 7.387, 8.765], [2.503, 8.833, 8.765], [0.834, 4.978, 8.765], [2.782, 6.424, 8.765], [4.729, 7.869, 8.765], [1.113, 2.57, 8.765], [3.06, 4.015, 8.765], [5.007, 5.46, 8.765], [-3.616, 6.906, 8.765], [1.391, 0.161, 8.765], [3.338, 1.606, 8.765], [5.285, 3.051, 8.765], [7.232, 4.497, 8.765], [5.563, 0.642, 8.765], [7.51, 2.088, 8.765], [-1.113, 3.533, 8.765], [9.735, 1.124, 8.765], [-3.06, 8.19, 6.804], [-2.782, 5.781, 6.804], [-0.834, 7.227, 6.804], [1.113, 8.672, 6.804], [-0.556, 4.818, 6.804], [1.391, 6.263, 6.804], [3.338, 7.708, 6.804], [-0.278, 2.409, 6.804], [1.669, 3.854, 6.804], [3.616, 5.3, 6.804], [5.563, 6.745, 6.804], [0.0, 0.0, 6.804], [1.947, 1.445, 6.804], [3.894, 2.891, 6.804], [5.841, 4.336, 6.804], [4.172, 0.482, 6.804], [6.119, 1.927, 6.804], [8.066, 3.372, 6.804], [8.345, 0.964, 6.804]]}}, {"contact_thickness": "6 planes", "contact_strains": [-0.0157, -0.0157], "area_A2": 96.75, "weight": 0.5, "values": {"electron_barrier_eV": 1.201, "hole_barrier_eV": 1.45, "work_function_of_slab_underside_eV": 5.191, "vacuum_level_change_on_adding_sheet_eV": 0.124, "rigid_work_of_separation_J_per_m2": 1.663, "spacing_between_outer_planes_A": 2.076}, "largest_force_eV_per_A": 0.031, "structure_from_learned_potential": {"cell_A": [[10.57, 0.0, 0.0], [-5.285, 9.154, 0.0], [0.0, 0.0, 28.298]], "symbols": ["Pt", "S", "S", "Pt", "S", "S", "Pt", "S", "S", "Pt", "S", "S", "Pt", "S", "S", "Pt", "S", "S", "Pt", "S", "S", "Pt", "S", "S", "Pt", "S", "S", "Co", "Co", "Co", "Co", "Co", "Co", "Co", "Co", "Co", "Co", "Co", "Co", "Co", "Co", "Co", "Co", "Co", "Co", "Co", "Co", "Co", "Co", "Co", "Co", "Co", "Co", "Co", "Co", "Co", "Co", "Co", "Co", "Co", "Co", "Co", "Co", "Co", "Co", "Co", "Co", "Co", "Co", "Co", "Co", "Co", "Co", "Co", "Co", "Co", "Co", "Co", "Co", "Co", "Co", "Co", "Co", "Co", "Co", "Co", "Co", "Co", "Co", "Co", "Co", "Co", "Co", "Co", "Co", "Co", "Co", "Co", "Co", "Co", "Co", "Co", "Co", "Co", "Co", "Co", "Co", "Co", "Co", "Co", "Co", "Co", "Co", "Co", "Co", "Co", "Co", "Co", "Co", "Co", "Co", "Co", "Co", "Co", "Co", "Co", "Co", "Co", "Co", "Co", "Co", "Co", "Co", "Co", "Co", "Co", "Co", "Co", "Co", "Co", "Co"], "positions_A": [[8.882, 0.224, 19.97], [8.906, 2.247, 21.223], [10.622, 1.16, 18.565], [7.168, 3.275, 19.967], [7.171, 5.331, 21.206], [8.984, 4.277, 18.566], [5.381, 6.32, 19.978], [5.404, 8.369, 21.196], [7.124, 7.191, 18.498], [12.417, 0.191, 19.863], [12.444, 2.203, 21.205], [14.075, 1.316, 18.495], [10.668, 3.234, 19.966], [10.638, 5.3, 21.195], [12.431, 4.255, 18.759], [8.929, 6.311, 19.863], [8.907, 8.348, 21.08], [10.798, 7.384, 18.498], [15.948, 0.228, 19.864], [15.962, 2.217, 21.194], [17.676, 1.302, 18.564], [14.198, 3.258, 19.976], [14.191, 5.295, 21.298], [15.972, 4.295, 18.76], [12.425, 6.307, 19.98], [12.388, 8.353, 21.21], [14.166, 7.342, 18.761], [-3.061, 8.196, 16.672], [-2.797, 5.811, 16.778], [-0.837, 7.221, 16.672], [1.096, 8.643, 16.781], [-0.569, 4.79, 16.69], [1.363, 6.276, 16.721], [3.36, 7.672, 16.72], [-0.258, 2.381, 16.74], [1.69, 3.889, 16.718], [3.617, 5.298, 16.627], [5.59, 6.762, 16.722], [-0.015, 0.025, 16.689], [1.982, 1.445, 16.78], [3.898, 2.859, 16.722], [5.801, 4.336, 16.72], [4.18, 0.479, 16.671], [6.151, 1.928, 16.69], [8.081, 3.403, 16.742], [8.312, 0.96, 16.741], [-1.669, 8.351, 14.775], [-1.391, 5.942, 14.775], [0.556, 7.387, 14.775], [2.503, 8.833, 14.775], [0.834, 4.978, 14.775], [2.782, 6.424, 14.775], [4.729, 7.869, 14.775], [1.113, 2.57, 14.775], [3.06, 4.015, 14.775], [5.007, 5.46, 14.775], [-3.616, 6.906, 14.775], [1.391, 0.161, 14.775], [3.338, 1.606, 14.775], [5.285, 3.051, 14.775], [7.232, 4.497, 14.775], [5.563, 0.642, 14.775], [7.51, 2.088, 14.775], [-1.113, 3.533, 14.775], [9.735, 1.124, 14.775], [-3.06, 8.19, 12.82], [-2.782, 5.781, 12.82], [-0.834, 7.227, 12.82], [1.113, 8.672, 12.82], [-0.556, 4.818, 12.82], [1.391, 6.263, 12.82], [3.338, 7.708, 12.82], [-0.278, 2.409, 12.82], [1.669, 3.854, 12.82], [3.616, 5.3, 12.82], [5.563, 6.745, 12.82], [0.0, 0.0, 12.82], [1.947, 1.445, 12.82], [3.894, 2.891, 12.82], [5.841, 4.336, 12.82], [4.172, 0.482, 12.82], [6.119, 1.927, 12.82], [8.066, 3.372, 12.82], [8.345, 0.964, 12.82], [-1.669, 8.351, 10.867], [-1.391, 5.942, 10.867], [0.556, 7.387, 10.867], [2.503, 8.833, 10.867], [0.834, 4.978, 10.867], [2.782, 6.424, 10.867], [4.729, 7.869, 10.867], [1.113, 2.57, 10.867], [3.06, 4.015, 10.867], [5.007, 5.46, 10.867], [-3.616, 6.906, 10.867], [1.391, 0.161, 10.867], [3.338, 1.606, 10.867], [5.285, 3.051, 10.867], [7.232, 4.497, 10.867], [5.563, 0.642, 10.867], [7.51, 2.088, 10.867], [-1.113, 3.533, 10.867], [9.735, 1.124, 10.867], [-3.06, 8.19, 8.905], [-2.782, 5.781, 8.905], [-0.834, 7.227, 8.905], [1.113, 8.672, 8.905], [-0.556, 4.818, 8.905], [1.391, 6.263, 8.905], [3.338, 7.708, 8.905], [-0.278, 2.409, 8.905], [1.669, 3.854, 8.905], [3.616, 5.3, 8.905], [5.563, 6.745, 8.905], [0.0, 0.0, 8.905], [1.947, 1.445, 8.905], [3.894, 2.891, 8.905], [5.841, 4.336, 8.905], [4.172, 0.482, 8.905], [6.119, 1.927, 8.905], [8.066, 3.372, 8.905], [8.345, 0.964, 8.905], [-1.669, 8.351, 7.0], [-1.391, 5.942, 7.0], [0.556, 7.387, 7.0], [2.503, 8.833, 7.0], [0.834, 4.978, 7.0], [2.782, 6.424, 7.0], [4.729, 7.869, 7.0], [1.113, 2.57, 7.0], [3.06, 4.015, 7.0], [5.007, 5.46, 7.0], [-3.616, 6.906, 7.0], [1.391, 0.161, 7.0], [3.338, 1.606, 7.0], [5.285, 3.051, 7.0], [7.232, 4.497, 7.0], [5.563, 0.642, 7.0], [7.51, 2.088, 7.0], [-1.113, 3.533, 7.0], [9.735, 1.124, 7.0]]}, "structure_after_dft": {"cell_A": [[10.57, 0.0, 0.0], [-5.285, 9.154, 0.0], [0.0, 0.0, 28.298]], "symbols": ["Pt", "S", "S", "Pt", "S", "S", "Pt", "S", "S", "Pt", "S", "S", "Pt", "S", "S", "Pt", "S", "S", "Pt", "S", "S", "Pt", "S", "S", "Pt", "S", "S", "Co", "Co", "Co", "Co", "Co", "Co", "Co", "Co", "Co", "Co", "Co", "Co", "Co", "Co", "Co", "Co", "Co", "Co", "Co", "Co", "Co", "Co", "Co", "Co", "Co", "Co", "Co", "Co", "Co", "Co", "Co", "Co", "Co", "Co", "Co", "Co", "Co", "Co", "Co", "Co", "Co", "Co", "Co", "Co", "Co", "Co", "Co", "Co", "Co", "Co", "Co", "Co", "Co", "Co", "Co", "Co", "Co", "Co", "Co", "Co", "Co", "Co", "Co", "Co", "Co", "Co", "Co", "Co", "Co", "Co", "Co", "Co", "Co", "Co", "Co", "Co", "Co", "Co", "Co", "Co", "Co", "Co", "Co", "Co", "Co", "Co", "Co", "Co", "Co", "Co", "Co", "Co", "Co", "Co", "Co", "Co", "Co", "Co", "Co", "Co", "Co", "Co", "Co", "Co", "Co", "Co", "Co", "Co", "Co", "Co", "Co", "Co", "Co", "Co"], "positions_A": [[8.88, 0.221, 20.208], [8.903, 2.246, 21.452], [10.646, 1.159, 18.833], [7.162, 3.279, 20.206], [7.128, 5.324, 21.457], [8.973, 4.301, 18.832], [5.367, 6.339, 20.195], [5.377, 8.385, 21.45], [7.157, 7.351, 18.889], [12.429, 0.218, 20.204], [12.456, 2.245, 21.458], [14.194, 1.206, 18.889], [10.668, 3.239, 20.207], [10.636, 5.276, 21.45], [12.426, 4.232, 18.957], [8.897, 6.315, 20.204], [8.903, 8.35, 21.474], [10.64, 7.335, 18.89], [15.954, 0.206, 20.204], [15.983, 2.231, 21.449], [17.66, 1.278, 18.831], [14.216, 3.262, 20.194], [14.189, 5.296, 21.454], [15.992, 4.304, 18.957], [12.412, 6.29, 20.195], [12.412, 8.323, 21.458], [14.146, 7.356, 18.957], [-3.052, 8.153, 16.819], [-2.781, 5.771, 16.809], [-0.805, 7.252, 16.819], [1.122, 8.677, 16.811], [-0.574, 4.808, 16.822], [1.377, 6.26, 16.81], [3.352, 7.687, 16.831], [-0.268, 2.388, 16.835], [1.681, 3.877, 16.83], [3.616, 5.3, 16.75], [5.568, 6.759, 16.81], [0.001, 0.02, 16.822], [1.939, 1.451, 16.806], [3.904, 2.881, 16.809], [5.816, 4.335, 16.83], [4.137, 0.494, 16.82], [6.137, 1.917, 16.822], [8.08, 3.391, 16.834], [8.322, 0.966, 16.834], [-1.669, 8.351, 14.86], [-1.391, 5.942, 14.86], [0.556, 7.387, 14.86], [2.503, 8.833, 14.86], [0.834, 4.978, 14.86], [2.782, 6.424, 14.86], [4.729, 7.869, 14.86], [1.113, 2.57, 14.86], [3.06, 4.015, 14.86], [5.007, 5.46, 14.86], [-3.616, 6.906, 14.86], [1.391, 0.161, 14.86], [3.338, 1.606, 14.86], [5.285, 3.051, 14.86], [7.232, 4.497, 14.86], [5.563, 0.642, 14.86], [7.51, 2.088, 14.86], [-1.113, 3.533, 14.86], [9.735, 1.124, 14.86], [-3.06, 8.19, 12.774], [-2.782, 5.781, 12.774], [-0.834, 7.227, 12.774], [1.113, 8.672, 12.774], [-0.556, 4.818, 12.774], [1.391, 6.263, 12.774], [3.338, 7.708, 12.774], [-0.278, 2.409, 12.774], [1.669, 3.854, 12.774], [3.616, 5.3, 12.774], [5.563, 6.745, 12.774], [0.0, 0.0, 12.774], [1.947, 1.445, 12.774], [3.894, 2.891, 12.774], [5.841, 4.336, 12.774], [4.172, 0.482, 12.774], [6.119, 1.927, 12.774], [8.066, 3.372, 12.774], [8.345, 0.964, 12.774], [-1.669, 8.351, 10.796], [-1.391, 5.942, 10.796], [0.556, 7.387, 10.796], [2.503, 8.833, 10.796], [0.834, 4.978, 10.796], [2.782, 6.424, 10.796], [4.729, 7.869, 10.796], [1.113, 2.57, 10.796], [3.06, 4.015, 10.796], [5.007, 5.46, 10.796], [-3.616, 6.906, 10.796], [1.391, 0.161, 10.796], [3.338, 1.606, 10.796], [5.285, 3.051, 10.796], [7.232, 4.497, 10.796], [5.563, 0.642, 10.796], [7.51, 2.088, 10.796], [-1.113, 3.533, 10.796], [9.735, 1.124, 10.796], [-3.06, 8.19, 8.714], [-2.782, 5.781, 8.714], [-0.834, 7.227, 8.714], [1.113, 8.672, 8.714], [-0.556, 4.818, 8.714], [1.391, 6.263, 8.714], [3.338, 7.708, 8.714], [-0.278, 2.409, 8.714], [1.669, 3.854, 8.714], [3.616, 5.3, 8.714], [5.563, 6.745, 8.714], [0.0, 0.0, 8.714], [1.947, 1.445, 8.714], [3.894, 2.891, 8.714], [5.841, 4.336, 8.714], [4.172, 0.482, 8.714], [6.119, 1.927, 8.714], [8.066, 3.372, 8.714], [8.345, 0.964, 8.714], [-1.669, 8.351, 6.771], [-1.391, 5.942, 6.771], [0.556, 7.387, 6.771], [2.503, 8.833, 6.771], [0.834, 4.978, 6.771], [2.782, 6.424, 6.771], [4.729, 7.869, 6.771], [1.113, 2.57, 6.771], [3.06, 4.015, 6.771], [5.007, 5.46, 6.771], [-3.616, 6.906, 6.771], [1.391, 0.161, 6.771], [3.338, 1.606, 6.771], [5.285, 3.051, 6.771], [7.232, 4.497, 6.771], [5.563, 0.642, 6.771], [7.51, 2.088, 6.771], [-1.113, 3.533, 6.771], [9.735, 1.124, 6.771]]}}], "notes_on_the_results": {"notes": ["the sheet is chemically bound, by over 1 J/m², so mixed states may lie in its gap, and the barriers only say where the free sheet's edges would lie"]}, "run_times": ["starting structure from the learned potential PET-MAD, 2 runs (122 to 141 atoms): 83 to 133 s each on 16 vCPUs (AMD EPYC).", "r²SCAN+rVV10 relaxation in our DFT code, 2 runs (122 to 141 atoms): 2,046 to 3,312 s each on 60 vCPUs (AMD EPYC).", "r²SCAN+rVV10 single point in our DFT code, 2 runs (122 to 141 atoms): 1,359 to 6,036 s each on 60 vCPUs (AMD EPYC).", "r²SCAN+rVV10 single points on the whole and its two parts in our DFT code, 2 runs (122 to 141 atoms): 1,016 to 1,191 s each on 60 vCPUs (AMD EPYC)."]}